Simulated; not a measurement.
{"formula": "Tb2O3", "space_group": "P-3m1", "property": "band gap under pressure", "method": {"name": "r²SCAN, from cells of slightly less and more volume with the shape and atoms relaxed, at 0 K", "program": "our DFT code", "known_error": "In our tests of r²SCAN on nine mostly stiff crystals without moments, the gap's dE/d ln V was on average 1.0 eV from the measured one and its dE/dP 7 meV per GPa, though a soft crystal's error per GPa can be many times that; none of those tests used our PAW files with 4f in the core."}, "notes": ["With 4f held in the core, the band edges are those of the other electrons, and the real crystal may have a 4f level between them.", "The remaining notes are on the crystal's structure and ground state.", "Tb is calculated as trivalent, with its 4f electrons held in the core, so their moment and levels are left out. Its PAW file is pslibrary's, regenerated with an added f projector that was set by agreement with VASP.", "Tb's filled 4f level can really lie above the anions' bands, and narrow the gap greatly.", "The gap in r²SCAN is usually too narrow, unless a real 4f level lies inside it."], "caution": "Some of these results are doubtful; see the notes after them.", "values": {"gap_slope_with_pressure_meV_per_GPa": 12.1, "gap_slope_with_log_volume_eV": -1.81, "least_direct_gap_slope_with_log_volume_eV": null, "hydrostatic_bulk_modulus_GPa": 149}, "measured": ["Measured on Tb2O3 (C-type cubic bixbyite, Ia-3): bulk modulus 148 GPa (powder, 300 K, high-pressure XRD)."], "structure": {"cell": {"a": 3.684, "c": 5.837}, "sites": [["Tb", "2d", "1/3", "2/3", 0.2489], ["O", "1a", 0, 0, 0], ["O", "2d", "1/3", "2/3", 0.6459]], "relaxed_in": "r²SCAN", "starting_structure": "a calculated one from the Open Quantum Materials Database"}, "ground_state": {"method": "r²SCAN", "program": "our DFT code", "energy_above_hull_meV_per_atom": 37, "band_gap_eV": 4.63, "magnetic_order_without_4f_moments": "none"}, "notes_on_the_results": {"notes": ["With 2% less and more volume (steps of 0.02 in ln V), and the shape and atoms relaxed, the pressure changes by +3.11 and −2.87 GPa, which is a bulk modulus of 149 GPa. Each 1% of volume changes a by 0.22% and c by 0.57%.", "The r²SCAN gap changes by +35 meV when squeezed and by −38 meV when stretched, so dE/d ln V is −1.81 eV and dE/dP is 12.1 meV per GPa.", "The least direct gap changes by +60 meV when squeezed and by −148 meV when stretched. Those make no single slope. The squeezed side alone gives a dE/d ln V of −3.00 eV and the stretched side −7.42, and neither counts as a result.", "The remaining notes are on the crystal's structure and ground state.", "The crystal lies 37 meV per atom above another structure of this formula, a measured one (COD 1537837) in space group Ia-3."]}, "run_times": {"this_property": ["Our DFT code, r²SCAN relaxation in a fixed cell, 5 runs (5 atoms, 700 k-points): from 8 s (1 step) to 20 s (4 steps) on 4 vCPUs (Intel Xeon), summing to 71 s.", "Our DFT code, r²SCAN single point with band energies, 3 runs (5 atoms, 144 k-points): from 7 s (bands at 65 k-points) to 8 s (bands at 40 k-points) on 4 vCPUs (Intel Xeon), summing to 23 s.", "Together these used 6.3 vCPU-minutes."]}}